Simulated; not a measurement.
{"property": "core-level binding energies and their shifts (XPS)", "surface": "amorphous SiO₂ with 4.1 OH per nm²", "species": "S (sulfur atom), adsorbed whole. It is bonded to 1 O and 1 Si of the surface. Within the slab 1 Si–O bond opened.", "structure_from": "r²SCAN+rVV10 in our DFT code relaxed it, after a search with a learned potential. It's the lowest structure found in which the adsorbate stays whole, and its reactions, which may lead lower, weren't searched for. In that functional it lies at -1.59 eV from the clean slab and the free adsorbate.", "series": ["Core levels after adsorption of single atoms on amorphous SiO₂ with 4.1 OH per nm², changing the element", "Core levels after adsorption of S on hydroxylated amorphous oxides, changing the oxide", "Core levels after adsorption of S on hydroxylated SiO₂, changing its form and face", "Core levels after adsorption of S on the metals, nitrides and oxides that meet in selective deposition, changing the surface"], "slab": "The slab was cut from a glass that the learned potential PET-MAD-S 1.6 quenched from the melt, and that r²SCAN+rVV10 relaxed to zero stress. Its lower part is held, and the cut bonds there are capped with H or OH. That potential chose which silanols to condense, and annealed the top, and r²SCAN+rVV10 then chose among several forms. Here its cell has 60 O, 29 Si, 12 H and S in all, on 1.45 nm², which makes 0.69 of the added species per nm². This is one patch of 1.5 nm² of one glass, whose sites differ from each other and from other patches'. It has strained small rings, and hollows about 5 Å deep. The clean face is metastable, as a rearranged form of a slab of 101 atoms lies about 1.6 eV lower in r²SCAN+rVV10.", "definition": "A binding energy is the energy that takes one electron out of that atom's core shell, with the other electrons relaxed and the nuclei held, as in the main line of an X-ray photoelectron spectrum (XPS). It counts from the clean face's vacuum level, with the substrate's own lines held where they are on the clean face, as spectra are aligned in practice. A measured spectrum counts from the sample's Fermi level, and so lies several eV lower, so it's the distances between the lines here, the substrate's included, that compare with one. A shift is this line less the other, so that a positive one is a higher binding energy. Its initial-state part is the change in the depth of the shell's Kohn–Sham level without a hole, and its final-state part is the rest, which is negative where the hole is better screened. Satellites, multiplets and vibrations are left out.", "method": "Plane-wave PAW DFT in VASP 6.6.1, in r²SCAN, HSE06 and PBEsol, all on that one structure, with a cutoff of 450 eV, real-space projectors, Gaussian smearing of 0.05 eV, the Γ point, and the Coulomb kernel cut off across the vacuum. The PAW files are O, Si_GW, H and S_GW. Each energy is the difference of two self-consistent total energies, with and without the hole (ΔSCF). The hole is spherical and has no spin, and the rest of the core is frozen. The runs have no spin. The electron leaves the slab. Our own classical correction turns the thin slab, with a hole in every cell, into a thick solid with one hole. It treats the hole as a charge in a layered dielectric (after Komsa and Pasquarello, Phys. Rev. Lett. 110, 095505, 2013), whose permittivity is the slab's own answer to a field in r²SCAN. With a hole the bands' fillings are held, with few or no empty bands, so VASP's warnings of too few bands and of their order are expected. The energy is minimised until a step gains under 3 meV, or for at most 16 steps (twice, if those still gain over 30), in PBEsol from the ground state's orbitals, and then in each other functional from the last one's. That aims at the state which grows out of the ground state, though where the hole pulls an empty level down, electrons can drift into it. Charges are Bader's, from critic2, and count the hole's own. They're only a rough guide to a shift, since a hole makes its atom's basin swell, and the border between two atoms of one element moves easily. So a species' gain of Bader electrons overstates what the hole draws from the slab, most of all where its atom is bonded to the surface. A bond here is a distance within about 0.4 Å of the sum of two covalent radii.", "scale": "The calculation gives only differences, so each functional is made to match one measured line of each element, which no shift depends on: S 2p3/2 at 170.2 eV in H2S gas (as given by Jolly, 1980); O 1s at 539.9 eV in H2O gas (as given by Ozaki et al., 2016); Si 2p3/2 at 107.1 eV in SiH4 gas (our estimate from the 107.3 eV that Ozaki et al., 2016 give for Si 2p, which we take for the doublet's centre).", "known_errors": "Our lab check was on OH, water and small molecules on oxides, half of them on TiO₂. r²SCAN missed 14 measured shifts between two lines of one element in one sample by 0.30 eV on average, or 11% of their mean size (HSE06 by 0.31 eV and PBEsol by 0.29 eV), and by 1.1 at most, and had the right sign in 14 of the 14 of 0.2 eV or more. It missed 4 distances between lines of unlike elements by 0.34 eV on average, or 0.16% (HSE06 by 0.26 eV and PBEsol by 0.53 eV), and by 0.5 at most. That met our own marks. It had no case like this one, with such a species on this sort of substrate, so these values' errors may be larger. On the molecules by which we chose the PAW files, r²SCAN's shifts differed on average from those of all-electron PySCF, whose whole core relaxes, by 0.29 eV for S (6%; 6 molecules; 0.05 eV in the final-state part alone), 0.03 eV for O (2%; 8 molecules; 0.05 eV in the final-state part alone) and 0.18 eV for Si (7%; 6 molecules; 0.11 eV in the final-state part alone). In tests on a few insulators and semiconductors, a line moved by 0.03 eV on average and 0.16 at most with the holes twice as far apart, at the same coverage (21 holes, in PBEsol); by 0.03 eV on average and 0.10 at most with a thicker slab (9 holes, in PBEsol); by 0.01 eV on average and 0.08 at most with a finer k-mesh (15 holes, in PBEsol); by 0.03 eV on average and 0.13 at most with a cutoff of 600 eV and exact projectors (9 holes, in r²SCAN). Between our thin slabs of one compound, the distance of the substrate's own lines from each other varies by up to about 0.4 eV (0.7 in SrTiO₃). No shift of a surface species from a free molecule was checked against measurements, and such a one also has the error of the face's vacuum level. The lines are for this coverage, and include the field of the species in the other cells. In three PBEsol tests outside metals, a quarter of the coverage moved a line by 0.14 to 0.37 eV, or 14 to 27% of the species' change to the vacuum level. A line also depends on its structure: bonds 0.02 Å shorter moved one molecule's Hf 4f by 0.22 eV.", "substrate": {"about": "Its own lines are of a hole on one atom near the clean slab's middle, which is only 5 Å under its outermost atoms, moved by their initial-state shifts to the mean of that element's atoms there.", "binding_energy_eV": {"Si 2p3/2": {"r²SCAN": 108.86, "HSE06": 108.91, "PBEsol": 108.59}, "O 1s": {"r²SCAN": 538.2, "HSE06": 538.17, "PBEsol": 538.16}}, "standard_deviation_of_those_atoms'_levels_in_r²SCAN_eV": {"Si": 0.18, "O": 0.16}, "electronic_permittivity_in_the_slab's_middle_in_r²SCAN": 2.3, "change_of_the_vacuum_level_from_the_clean_face's_in_r²SCAN_eV": -0.02}, "lines": [{"line": "S 2p3/2", "atom": "S1", "which_is": "S, bonded to O and Si of the surface", "atoms_like_it_with_itself": 1, "bond_lengths_ang": {"surface O": [1.69], "surface Si": [2.15]}, "height_over_the_clean_face's_outermost_heavy_atom_ang": -0.9, "binding_energy_eV": {"r²SCAN": 169.85, "HSE06": 169.97, "PBEsol": 169.79}, "shifts": [{"from": "free H2S's S bonded to 2 H", "eV": {"r²SCAN": -0.35, "HSE06": -0.23, "PBEsol": -0.41}, "initial-state_part_in_r²SCAN_eV": 1.43, "final-state_part_in_r²SCAN_eV": -1.78}], "in_r²SCAN": {"bader_charge_without_and_with_the_hole_e": [-0.15, 0.14], "species'_gain_of_bader_electrons_with_the_hole": 0.71, "correction_for_the_hole's_images_already_included_eV": 2.19}}, {"line": "O 1s", "atom": "O2", "which_is": "surface O bonded to Si, and to S of the species", "atoms_like_it_with_itself": 1, "bond_lengths_ang": {"Si": [1.66], "species S": [1.69]}, "height_over_the_clean_face's_outermost_heavy_atom_ang": -2.3, "binding_energy_eV": {"r²SCAN": 538.47, "HSE06": 538.45, "PBEsol": 538.45}, "shifts": [{"from": "the substrate's own line", "eV": {"r²SCAN": 0.27, "HSE06": 0.28, "PBEsol": 0.28}, "initial-state_part_in_r²SCAN_eV": 0.78, "final-state_part_in_r²SCAN_eV": -0.51}], "in_r²SCAN": {"bader_charge_without_and_with_the_hole_e": [-1.35, -0.8], "correction_for_the_hole's_images_already_included_eV": 2.14}}, {"line": "Si 2p3/2", "atom": "Si3", "which_is": "surface Si bonded to 3 O, and to S of the species", "atoms_like_it_with_itself": 1, "bond_lengths_ang": {"O": [1.6, 1.6, 1.64], "species S": [2.15]}, "height_over_the_clean_face's_outermost_heavy_atom_ang": -1.3, "binding_energy_eV": {"r²SCAN": 108.61, "HSE06": 108.71, "PBEsol": 108.37}, "shifts": [{"from": "the substrate's own line", "eV": {"r²SCAN": -0.25, "HSE06": -0.21, "PBEsol": -0.22}, "initial-state_part_in_r²SCAN_eV": -0.05, "final-state_part_in_r²SCAN_eV": -0.2}], "in_r²SCAN": {"bader_charge_without_and_with_the_hole_e": [3.1, 2.87], "correction_for_the_hole's_images_already_included_eV": 2.19}}], "agreement_of_the_functionals": {"shifts_whose_sign_they_agree_on": 3, "shifts_whose_sign_they_disagree_on": 0, "their_mean_span": "0.08 eV, or 28% of the shifts' mean size"}, "clean_face's_top_atoms'_binding_energies_in_r²SCAN_eV": ["O bonded to H and Si, 0.0 Å deep: 537.80", "O bonded to H and Si, 0.4 Å deep: 538.92", "Si bonded to 4 O, 1.7 Å deep: 108.88", "O bonded to 2 Si, 2.8 Å deep: 538.15"], "structure": {"about": "In Å, with z along the outward normal. The atoms with lines are numbered, and the rest of the species and the slab's nearest atoms follow.", "cell_ang": [[12.048, 0.0, 0.0], [-0.184, 12.041, 0.0], [0.0, 0.0, 21.0]], "atoms": ["S1 0.00 0.00 0.00", "O2 -0.39 -0.86 -1.41", "Si3 -0.77 1.97 -0.41", "O -0.34 2.36 -1.90", "O -2.35 2.20 -0.22", "O 0.04 2.92 0.65", "Si 0.74 -1.18 -2.57", "H -0.33 3.01 1.53", "H -2.75 -1.08 -0.86", "O -0.07 -1.66 -3.87", "O 1.54 0.16 -2.91", "O 1.74 -2.38 -2.16", "O -2.56 -1.10 -3.23", "Si -0.61 2.87 -3.40", "Si -1.61 -2.07 -4.11", "Si -3.90 2.67 -0.45", "O -3.61 -1.16 -0.44", "H 0.57 5.00 0.37"]}, "run_times": ["the ground state of a slab in VASP, in PBEsol and then r²SCAN and then HSE06, with its answer to a field (102 atoms): 654 s on 16 vCPUs (Intel Xeon).", "a core hole of a slab in VASP, in PBEsol and then r²SCAN and then HSE06, 3 runs (102 atoms): 414 to 495 s each on 16 vCPUs (AMD EPYC, Intel Xeon)."]}